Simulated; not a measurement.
{"formula": "RbGdMnTe3", "space_group": "Cmcm", "property": "band gap", "method": {"name": "HSE06, without phonons or spin–orbit coupling, but for the values that name the coupling", "program": "dft", "known_error": "In our tests on 44 magnetic insulators of 3d metals, HSE06 missed the measured gap, mostly an edge of absorption, by 0.7 eV on average, and was usually too wide."}, "notes": ["Whether the gap is direct is judged in the zone of the magnetic cell, which is twice as large as the crystal's primitive cell and folds its bands.", "That is with the moments along c, and is only an estimate, since a magnet's band edges may be other states in the two methods.", "The remaining notes are on the crystal's structure and ground state.", "r²SCAN+rVV10 can choose the wrong magnetic order, or give one to a crystal that really has none."], "caution": "The crystal's structure or ground state is in some doubt; see the notes after the results.", "values": {"band_gap_eV": 2.19, "gap_type": "indirect", "least_direct_gap_eV": 2.31, "band_gap_with_spin_orbit_eV": 2.0}, "structure": {"cell": {"a": 4.448, "b": 15.92, "c": 11.76}, "sites": [["Rb", "4c", 0, 0.2538, 0.25], ["Gd", "4a", 0, 0, 0], ["Mn", "4c", 0, 0.5383, 0.25], ["Te", "4c", 0, 0.9356, 0.25], ["Te", "8f", 0, 0.37, 0.5578]], "relaxed_in": "r²SCAN+rVV10", "starting_structure": "a calculated one from the Open Quantum Materials Database"}, "ground_state": {"method": "r²SCAN+rVV10", "program": "dft", "energy_above_hull_meV_per_atom": 0, "band_gap_eV": 1.71, "band_gap_with_spin_orbit_eV": 1.52, "magnetic_order": "antiferromagnetic"}, "notes_on_the_results": {"notes": ["The gap with spin–orbit coupling is HSE06's, less the 0.19 eV that the coupling takes from the gap in r²SCAN+rVV10 on this structure.", "The remaining notes are on the crystal's structure and ground state.", "In its magnetic order, a distortion shifts atoms by up to 0.02 Å, which is averaged out in the structure that is given.", "The ground state's band edges weren't searched for again with spin–orbit coupling, so its gap with that may be too wide."]}, "run_times": {"this_property": ["HSE06 single point with band energies (24 atoms, 8 k-points, bands at 4 k-points, spin-polarised): 1.9 min on 32 vCPUs (Intel Xeon).", "PBEsol+U single point (24 atoms, 4 k-points, spin-polarised): 25 s on 4 vCPUs (Intel Xeon).", "HSE06 single point (24 atoms, 8 k-points, spin-polarised): 71 s on 32 vCPUs (Intel Xeon).", "Together these used 1.7 vCPU-hours."]}}